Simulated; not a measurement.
{"film": "RuSi", "face": "CsCl-type RuSi(110)", "precursor": "RuCl4", "co_reactants": ["SiH3CH3"], "about": "A calculated cycle of thermal atomic layer deposition (ALD), in growth on one face of the film itself, so it says nothing of nucleation on another material. Its values are calculated, and use a measurement only where they say so. The precursor and the process may never have been tried, and volatility wasn't calculated. * marks an adsorbed species, (g) a gas and (s) a solid. Formulas show which atoms are joined, and no multiple bonds.", "caveat": "In rev-vdW-DF2's tests of this slab with Cl, CO and an adatom, a finer k-mesh than the energies' moved an energy of adsorption by up to 0.03 eV (1.5%), a wider cell (where the site was the same) by 0.02 eV (1.1%), and more held layers by 0.04 eV (2.2%), where the percentages are of those energies' mean size. The film is taken to be this form of the crystal, though it may grow in another, or be amorphous.", "series": ["Thermal ALD on CsCl-type RuSi(110) with SiH3CH3, in which the metal's precursor changes", "Thermal ALD on CsCl-type RuSi(110) from RuCl4, in which the co-reactant changes", "Thermal ALD from RuCl4 and SiH3CH3, in which the film or its face changes"], "conditions": "RuCl4 at 10 Pa for 2 s, then SiH3CH3 at 100 Pa for 10 s, each followed by 5 s in vacuum. Single RuCl4 units are in equilibrium with larger molecules, which are taken to land as such units with no barrier.", "method": {"slab": "The slab was cut from the crystal at rev-vdW-DF2's lattice (a = 2.931 Å), and is 6.3 Å thick, with its lowest 50% of atoms held and Ru and Si outermost. In rev-vdW-DF2 it had the lowest surface energy of 8 endings of 5 low-index faces that aren't polar, each in its smallest cell, at chemical potentials midway between those of the film's equilibria with its two neighbouring solids.", "dft": "Plane-wave PAW DFT in our DFT code. Each adsorbed fragment and each step was calculated alone on a slab about 11 to 14 Å wide. Learned potentials proposed poses and paths, and rev-vdW-DF2 gave the structures and the adsorbates' harmonic vibrations. r²SCAN+rVV10, optB88-vdW and RPBE are single points on those. optB88-vdW is close kin to rev-vdW-DF2, so their agreement shows little. RPBE has no dispersion, and can leave a molecule unbound on those structures, which acts as a false barrier to its landing, so its kinetics means little for bulky precursors.", "network": "The steps were listed by rule: the loss of each ligand, the scissions of small fragments, chosen transfers of H and of ligands, and the ways to volatile products. A step outside that list may be faster. A metal complex or silane that any of our cycles doses is taken only in the pose in which it lands, even where a step makes it on the face. Some have a form that is lower by 0.2 to about 2 eV, so such a step can be far too slow. No step here joins C* to C2*, which can matter. ", "rates": "Harmonic transition-state theory, on the adsorbates' own modes less a saddle's lowest, with those under 50 cm⁻¹ raised to that, and ideal gases with their full entropy. There's no tunnelling, and equivalent paths count once. Diffusion and a molecule's landing in its adsorbed state are assumed to have no barrier. An atom joins or leaves a solid, with no barrier, as a bare adatom. On a flat face a lone one usually lies well above the solid, so the last ligand may leave more easily at a real step or island. A metal atom can also do so with one of the face's O, as at a kink, and in a further run with one halogen. Either can give etching, which may or may not be real. Where DFT's layers of a compound film's own elements, or of Al or Zn, gather into islands, atoms also pass straight between those and the solids, which can speed etching as well as growth, though a step's values are a lone adatom's. Other atoms first have to leave theirs.", "simulation": "Our own mean-field rate equations, with 15 sites a nm² and nothing fitted to measurements, ran from the clean face for up to 100 cycles. Residues can go on building up for thousands, so even a growth that isn't marked as still changing may later fall, or stop. By-products never return, one with a metal, Si or B but no C or H leaves no faster than its vapour pressure in that functional allows (where it isn't also a reactant, and the calculated solids and 100 Pa of O2 can make it up; RPBE's is often many powers of ten above the others', and can give false etching), and the face keeps its structure. In a cycle, residues stay on top and block the face, and a solid that their chemical potentials favour is only noted. The precursor was also run by itself, on the steps that all its cycles on this face share, and once more with its metal's carbides, nitrides, oxides and phosphides free to grow and one atomic layer of the film within reach. Any carbon of its own can also become graphite, with no barrier, in a third such run, and in no other. In those three its own O, and its N except on a nitride, are crowded as its other fragments are. No other solid has a surface of its own, so the model can miss the growth of an oxide that ends a real window. The cycles ended sooner only where they repeated exactly, or were very slow to integrate. Any others are marked as still changing if their deposit varied by over 5% plus 0.005 atoms a nm² in the last 30, unless they swing. A swing's mean can depend on the time steps. The metal and each calculated compound of the film's two elements can grow, with no barrier to nucleation or to mixing, though a bare metal atom reaches a compound only through its pure solid, and one atomic layer of the earlier film can react in each cycle, or in the whole of a reactant's run by itself. Many windows rest on that depth. Si or B that nothing takes up stays adsorbed, so its dose limits itself by assumption. Bare foreign adatoms that are under 1e-20 a site name no solid, unless the face also holds islands of them, or bare carbon chains. A gas whose solids weren't calculated is assumed to have another halide's vapour pressure: RuCl3 takes RuI3's. In rev-vdW-DF2 at 300 °C, 37 pairs of one metal's like chlorides, bromides and iodides, of which at least one was under 100 Pa, differed by a mean 0.8 powers of ten (6% of the free energy of vaporisation), and Mo's and Rh's fluorides by up to 4.", "crowding": "A fragment's binding weakens as in DFT's layers of it, or of one with the same two or more atoms other than H, and steeply beyond the densest, which a small cell can make too sharp for a large ligand. Any other, and NH3, is raised by the layer's spreading pressure times its van der Waals footprint, and if it's volatile by at most its binding. Any attraction in DFT's layers is left out, unless single atoms gather into islands. A gas with a calculated vapour pressure counts as volatile above 1e-4 Pa, a sharp switch that can itself start or stop the growth. Only this cycle's own layers lend their curves, so another cycle on this face may crowd the same fragment differently. A molecule that may lie on top of the layer takes almost no room, so one that evaporates slowly can pile up past a layer. A metal complex's saddle is raised as its reactants are, and any other by the mean of its two sides. There are no hydrogen bonds between unlike species, so NH3 and H2O are hindered too much. In 5678 of our rev-vdW-DF2 calculations of a fragment or a saddle in a layer of another, made after this rule was chosen, the mean rise was 0.52 eV, and 0.80 eV by this rule, whose mean error was 0.50 eV (77% of the rises' mean size). 40% of those layers were of O, CO, Cl or F, and 75% on pure metals. A full layer can jam, since a step's products need their whole size in it, which can give a false lack of growth. Growth can be very sensitive to those sizes: making one residue 7% smaller cut one cycle's a hundredfold, and giving fragments that differ only in H their own sizes, in place of one, moved some onsets by over 200 K, in several functionals alike. The model also assumes that H crowds only H, that bare metal atoms crowd only each other, that a co-reactant's own O, N, halogen, Si, B, Al or Zn species crowd only each other (but for O beside a halide or oxide precursor), and that all the rest crowd each other. In DFT's layers those groups do crowd each other. The assumption stands in for a real layer's defects and for reactions on top of it, so the groups' amounts can add up to more than a real face holds. One further run has a single group."}, "checks_against_measurements": ["This model missed our pass mark against published processes (70% of each outcome right, and temperatures within 50 K, better than guessing their median and 75% in order). So did an earlier version, whose cases guided its changes. It ran at its own doses, on flat faces, and is fitted to no case, but wasn't built blind to any. Growth counted, self-limited or not, at any temperature that the paper tried, unless one foreign solid stayed favoured. The figures are rev-vdW-DF2's. Its new cases are too few for a pass. Of 6 processes that grew the metal, it grew it in 3, but all of those are just old cases with one more dose. In 6 that grew an oxide or a nitride, it grew no metal, but nothing else either. For 7 precursors, its temperatures of decomposition were a mean 219 K from the published ones (42% of the absolute temperature; +162 K with its sign), or 120 K (23%; +40 K) if their carbon can become graphite, against 85 K for guessing their median. Many of the published ones are only upper bounds, and one is disputed. On the old cases, which are no test of the changes, it grew the metal in 19 of the 24 that did (RPBE in 4, and rev-vdW-DF2 in 2 if every adsorbate crowds every other), and wrongly in 3 of the 11 that didn't. It was off by 78 K (16%; +58 K) in 18 lowest reported temperatures of growth, against 47 K for guessing, and by 267 K (50%; +255 K) in 8 of decomposition, or 126 K (24%; +37 K) with graphite, against 86 K. Temperatures outside 50 to 650 °C count as those ends, and without graphite 9 of the 15 precursors didn't decompose below 650 °C. Most of the processes that grew the metal burn the ligands of Ru, Rh or Ir, and none confirms the model's growth from a chloride, or of a silicide or an aluminide.", "Against the tabulated enthalpies of 26 whole reactions of 12 precursors (halides, carbonyls and RuO₄), for each molecule of precursor, the mean absolute error was 1.57 eV (47% of the mean size) in rev-vdW-DF2, 1.59 (47%) in r²SCAN+rVV10, 1.94 (57%) in optB88-vdW and 1.76 (52%) in RPBE. Every one was too far uphill in every method, so the methods' spread doesn't show this error. VASP repeated three of them in all but RPBE, and was a further 0.05 to 0.36 eV uphill (2% to 13% of the error). In rev-vdW-DF2, 93 differences between them of over 0.3 eV (5.1 on average) were 15% off, and 95% had the right sign. So rev-vdW-DF2 missed our pass mark (0.5 eV and 15%). For 3 that burn two precursors' ligands, the mean absolute error was 5.53 eV (8.9% of the mean size) in rev-vdW-DF2, 4.46 (7.1%) in r²SCAN+rVV10, 5.67 (9.1%) in optB88-vdW and 4.88 (7.8%) in RPBE. So rev-vdW-DF2 missed our pass mark (the same).", "Against 15 barriers of small molecules on Ru, Rh, Ir and NiAl, derived from measurements (three are those of functionals that match molecular beams, one of them RPBE), the mean absolute error was 0.41 eV (46% of the mean size) in rev-vdW-DF2, 0.50 (55%) in r²SCAN+rVV10, 0.35 (39%) in optB88-vdW and 0.16 (18%) in RPBE. On average rev-vdW-DF2 put the 7 from the gas 0.56 eV (77%) too low, the 5 splittings on the surface 0.29 eV (31%) too low and the 3 recombinations 0.28 eV (22%) too high. In rev-vdW-DF2, 29 differences between them of over 0.2 eV (0.87 on average) were 58% off, and 86% had the right sign. So rev-vdW-DF2 missed our pass mark (0.2 eV and 25%, with differences under 50% off and 85% right in sign). RPBE met it. Trends between faces are barely tested. No measured case had a halogen, a precursor or a large ligand, or was on Mo or a silicide.", "Against 9 binding energies of H, O and small molecules on Ru, Rh and Ir, derived from measurements, the mean absolute error was 0.33 eV (29% of the mean size) in rev-vdW-DF2, 0.49 (43%) in r²SCAN+rVV10, 0.33 (29%) in optB88-vdW and 0.29 (25%) in RPBE. In rev-vdW-DF2, all of them were too strong. RPBE's error is mostly that of NH₃ and two alkanes, which it binds too weakly or not at all. In rev-vdW-DF2, 7 differences between them of over 0.2 eV (0.61 on average) were 25% off, and 100% had the right sign. So rev-vdW-DF2 missed our pass mark (0.2 eV and 25%, with differences under 50% off and 85% right in sign). Trends between faces are barely tested. No measured case had a halogen, a precursor or a large ligand, or was on Mo or a compound."], "this_network": {"fragments": 48, "steps": {"with a saddle": 70, "with an estimated top": 3, "dropped, since a fragment of theirs falls apart by itself": 1}, "layers": 12}, "how_steps_are_given": "Each functional's list is the reaction energy and the barrier (electronic, in eV), and log10 of the rate constant per second at 200, 300 and 400 °C. All are for the bare face, and count from reactants that lie apart, so crowding changes them. A rate is the constant times each reactant's coverage, and a landing's is for one site at its dose's pressure. The bonds and the prefactor are rev-vdW-DF2's, and the prefactor goes with the electronic barrier at 300 °C. The lists of fastest steps rank only scissions, chosen transfers and desorption, and not additions or most other reverse steps, which may be faster.", "cycle": {"simulation": "rev-vdW-DF2's at 200 °C", "outcome": "self-limited growth, with solid C favoured", "its last cycle's balance for each Ru atom, to two figures, without traces but with side reactions, which an endless supply of gas can make huge": "0.93 RuCl4(g) + 2.4 SiH3CH3(g) → 0.047 Ru2Si3(s) + 0.91 RuSi(s) + 1.3 SiCl3CH3(g) + 0.55 C2H2(g) + 4.6 H2(g) + 0.11 HCl(g)", "route": "One closed route along that cycle's net flows, for one unit of RuSi. Others run beside it, so its net reaction needn't be the balance.", "net": {"reaction": "RuCl4(g) + 7/3 SiH3CH3(g) → RuSi(s) + 4/3 SiCl3CH3(g) + 1/2 C2H2(g) + 9/2 H2(g)", "electronic energy, and free energy at 200, 300 and 400 °C with each gas at 1 bar, in eV": {"rev-vdW-DF2": [-4.8, -6.46, -6.74, -7.03], "r²SCAN+rVV10": [-4.83, -6.49, -6.77, -7.06], "optB88-vdW": [-4.41, -6.07, -6.35, -6.64], "RPBE": [-4.04, -5.7, -5.98, -6.27]}, "agreement": "The functionals agree on the sign at 300 °C, where they differ by up to 0.79 eV, or 12% of its mean size.", "by_other_methods": {"about": "Enthalpy at 298 K, partly from measurement. The gases and the solid's free atoms are in each method, in Gaussians, with rev-vdW-DF2's vibrations. The atoms condense by their elements' measured enthalpies of sublimation (CRC Handbook, 2000), and a compound forms from its elements in rev-vdW-DF2. It has no spin–orbit coupling, whose lowering of a heavy atom would put deposition further downhill. No rate or simulation uses it. Against the tabulated enthalpies of 12 reductions of gaseous halides and oxides by H₂, the mean absolute error was 0.46 eV (20% of the mean size) in ωB97M-V, 0.55 (23%) in ωB97M(2) and 0.35 (15%) in CCSD(T). So ωB97M-V missed our pass mark (0.5 eV and 15%). On the 26 reactions by which the slabs' methods were checked, the mean absolute error was 0.72 eV (21% of the mean size) in ωB97M-V, 0.85 (25%) in ωB97M(2) and 0.32 (9.4%) in CCSD(T). On the 3 that burn ligands, the mean absolute error was 1.68 eV (2.7% of the mean size) in ωB97M-V, 1.68 (2.7%) in ωB97M(2) and 0.32 (2.1%) in CCSD(T) (on the 1 that gave a value). No scored case had Rh or Ir.", "enthalpy_at_25_°C_eV": {"CCSD(T)": -6.13, "ωB97M-V": -6.05, "ωB97M(2)": -5.65}}}, "doses": [{"dose": "RuCl4", "sum": "RuCl4(g) + 4/3 SiCH3* → Ru(s) + 4/3 SiCl3CH3(g)", "steps": [{"step": "RuCl4(g) → RuCl4*", "rev-vdW-DF2": [-4.35, 0.0, 3.7, 3.7, 3.6], "r²SCAN+rVV10": [-4.6, 0.0, 3.3, 3.7, 3.6], "optB88-vdW": [-4.27, 0.0, 3.7, 3.7, 3.6], "RPBE": [-2.34, 0.0, 3.7, 3.7, 3.6]}, {"step": "RuCl4* → RuCl3* + Cl*", "note": "In DFT further bonds parted beyond its top.", "rev-vdW-DF2": [0.02, 0.36, 9.5, 10.1, 10.6], "r²SCAN+rVV10": [0.07, 0.35, 9.6, 10.3, 10.7], "optB88-vdW": [0.02, 0.39, 9.2, 9.9, 10.4], "RPBE": [-0.29, 0.33, 9.8, 10.4, 10.8], "bonds_at_the_saddle": "Ru–Cl 2.83 Å", "log10_prefactor": 13.3}, {"step": "RuCl3* → RuCl2* + Cl*", "rev-vdW-DF2": [-0.17, 0.35, 9.5, 10.2, 10.6], "r²SCAN+rVV10": [-0.21, 0.35, 9.4, 10.1, 10.6], "optB88-vdW": [-0.13, 0.35, 9.5, 10.1, 10.6], "RPBE": [-0.06, 0.51, 7.8, 8.7, 9.4], "bonds_at_the_saddle": "Ru–Cl 3.47 Å", "log10_prefactor": 13.2}, {"step": "RuCl2* → RuCl* + Cl*", "rev-vdW-DF2": [0.56, 3.4, 5.1, 6.3], "r²SCAN+rVV10": [0.65, 0.88, 3.9, 5.5, 6.7], "optB88-vdW": [0.55, 0.89, 3.7, 5.4, 6.6], "RPBE": [0.38, 0.87, 4.0, 5.6, 6.7], "bonds_at_the_saddle": "Ru–Cl 3.66 Å", "log10_prefactor": 13.2}, {"step": "RuCl* → Ru* + Cl*", "rev-vdW-DF2": [0.81, 0.86, 3.4, 5.0, 6.1], "r²SCAN+rVV10": [0.69, 0.73, 4.7, 6.1, 7.0], "optB88-vdW": [0.83, 0.86, 3.4, 5.0, 6.1], "RPBE": [0.95, 0.96, 2.3, 4.1, 5.4], "bonds_at_the_saddle": "Ru–Cl 4.24 Å", "log10_prefactor": 12.5}, {"step": "SiCH3* + Cl* → SiClCH3*", "times": "4/3", "rev-vdW-DF2": [-0.47, 0.0, 11.6, 11.6, 11.6], "r²SCAN+rVV10": [-0.44, 0.03, 11.3, 11.4, 11.4], "optB88-vdW": [-0.55, 0.0, 12.1, 12.0, 11.9], "RPBE": [-0.58, 0.0, 11.7, 11.7, 11.7], "bonds_at_the_saddle": "Si–Cl 2.63 Å", "log10_prefactor": 11.6}, {"step": "SiClCH3* + Cl* → SiCl2CH3*", "times": "4/3", "rev-vdW-DF2": [-0.47, 0.21, 9.7, 10.1, 10.4], "r²SCAN+rVV10": [-0.57, 0.21, 9.7, 10.1, 10.4], "optB88-vdW": [-0.54, 0.2, 9.8, 10.2, 10.5], "RPBE": [-0.51, 0.27, 9.1, 9.6, 10.0], "bonds_at_the_saddle": "Si–Cl 2.77 Å", "log10_prefactor": 12.0}, {"step": "SiCl2CH3* + Cl* → SiCl3CH3*", "times": "4/3", "note": "Its top is the highest of several saddles.", "rev-vdW-DF2": [0.83, 1.49, -3.7, -0.9, 1.0], "r²SCAN+rVV10": [0.75, 1.51, -4.0, -1.2, 0.8], "optB88-vdW": [0.75, 1.46, -3.5, -0.7, 1.2], "RPBE": [0.51, 1.44, -3.2, -0.5, 1.4], "bonds_at_the_saddle": "Si–Cl 2.23 Å", "log10_prefactor": 12.1}, {"step": "SiCl3CH3* → SiCl3CH3(g)", "times": "4/3", "rev-vdW-DF2": [0.48, 0.48, 11.7, 12.4, 12.8], "r²SCAN+rVV10": [0.61, 0.61, 10.3, 11.2, 11.8], "optB88-vdW": [0.53, 0.53, 11.1, 11.9, 12.4], "RPBE": [-0.51, 0.0, 13.0, 13.1, 13.1], "log10_prefactor": 16.5}, {"step": "Ru* → Ru(s)", "reaction_energy_eV": {"rev-vdW-DF2": -1.86, "r²SCAN+rVV10": -1.65, "optB88-vdW": -1.77, "RPBE": -1.63}}]}, {"dose": "SiH3CH3", "sum": "Ru(s) + 7/3 SiH3CH3(g) → RuSi(s) + 1/2 C2H2(g) + 4/3 SiCH3* + 9/2 H2(g)", "steps": [{"step": "SiH3CH3(g) → SiH3CH3*", "times": "7/3", "rev-vdW-DF2": [-1.65, 0.0, 5.1, 5.0, 5.0], "r²SCAN+rVV10": [-1.86, 0.0, 5.1, 5.0, 5.0], "optB88-vdW": [-1.47, 0.0, 5.1, 5.0, 5.0], "RPBE": [-0.89, 0.0, 5.1, 5.0, 5.0]}, {"step": "SiH3CH3* → SiH2CH3* + H*, with no saddle by assumption", "times": "7/3", "note": "Many starts of SiH3CH3* fell apart as they relaxed on the learned potential PET-MAD, so the simulation lets it split and rejoin with no saddle, beside any path that has one. DFT didn't test that.", "reaction_energy_eV": {"rev-vdW-DF2": 0.02, "r²SCAN+rVV10": 0.06, "optB88-vdW": -0.01, "RPBE": 0.04}}, {"step": "SiH2CH3* → SiHCH3* + H*", "times": "7/3", "rev-vdW-DF2": [0.23, 0.56, 8.3, 9.2, 9.9], "r²SCAN+rVV10": [0.17, 0.54, 8.5, 9.4, 10.0], "optB88-vdW": [0.32, 0.68, 7.0, 8.1, 9.0], "RPBE": [0.3, 0.66, 7.2, 8.3, 9.1], "bonds_at_the_saddle": "Si–H 3.38 Å", "log10_prefactor": 14.1}, {"step": "SiHCH3* → SiCH3* + H*", "times": "7/3", "rev-vdW-DF2": [0.04, 0.36, 10.5, 11.1, 11.6], "r²SCAN+rVV10": [0.08, 0.45, 9.6, 10.3, 10.9], "optB88-vdW": [0.04, 0.39, 10.3, 10.9, 11.4], "RPBE": [0.04, 0.39, 10.3, 10.9, 11.4], "bonds_at_the_saddle": "Si–H 3.44 Å", "log10_prefactor": 14.3}, {"step": "SiCH3* → CH3* + Si*", "rev-vdW-DF2": [0.99, 1.44, -3.1, -0.5, 1.4], "r²SCAN+rVV10": [1.19, 1.65, -5.4, -2.4, -0.2], "optB88-vdW": [0.97, 1.41, -2.8, -0.2, 1.6], "RPBE": [1.21, 1.68, -5.7, -2.6, -0.4], "bonds_at_the_saddle": "C–Si 2.91 Å", "log10_prefactor": 12.2}, {"step": "CH3* → CH2* + H*", "rev-vdW-DF2": [0.42, 0.7, 5.7, 6.7, 7.5], "r²SCAN+rVV10": [0.35, 0.63, 6.4, 7.3, 8.0], "optB88-vdW": [0.51, 0.82, 4.4, 5.6, 6.5], "RPBE": [0.71, 0.94, 3.1, 4.6, 5.6], "bonds_at_the_saddle": "C–H 1.61 Å", "log10_prefactor": 12.9}, {"step": "CH2* → CH* + H*", "rev-vdW-DF2": [0.05, 0.24, 11.1, 11.5, 11.7], "r²SCAN+rVV10": [0.11, 0.29, 10.6, 11.0, 11.3], "optB88-vdW": [0.05, 0.27, 10.8, 11.2, 11.5], "RPBE": [0.11, 0.28, 10.7, 11.2, 11.5], "bonds_at_the_saddle": "C–H 1.60 Å", "log10_prefactor": 13.6}, {"step": "Ru(s) + Si* → RuSi(s)", "reaction_energy_eV": {"rev-vdW-DF2": -1.31, "r²SCAN+rVV10": -1.58, "optB88-vdW": -1.2, "RPBE": -1.47}}, {"step": "2 CH* → C2H2*", "times": "1/2", "rev-vdW-DF2": [-0.45, 0.74, 5.1, 6.5, 7.5], "r²SCAN+rVV10": [-0.54, 0.74, 5.1, 6.5, 7.5], "optB88-vdW": [-0.45, 0.76, 4.9, 6.3, 7.3], "RPBE": [-0.65, 0.67, 5.8, 7.1, 8.0], "bonds_at_the_saddle": "C–C 1.99 Å", "log10_prefactor": 13.0}, {"step": "C2H2* → C2H2(g)", "times": "1/2", "rev-vdW-DF2": [1.87, 1.87, -1.9, 1.5, 3.8], "r²SCAN+rVV10": [2.08, 2.08, -4.2, -0.4, 2.2], "optB88-vdW": [1.77, 1.77, -0.8, 2.3, 4.5], "RPBE": [1.11, 1.11, 6.2, 8.1, 9.5], "log10_prefactor": 17.9}, {"step": "2 H* → H2*", "times": "9/2", "rev-vdW-DF2": [0.1, 0.2, 10.9, 11.2, 11.5], "r²SCAN+rVV10": [0.07, 0.17, 11.2, 11.5, 11.7], "optB88-vdW": [0.12, 0.24, 10.4, 10.8, 11.2], "RPBE": [0.05, 0.16, 11.3, 11.6, 11.8], "bonds_at_the_saddle": "H–H 1.32 Å", "log10_prefactor": 12.9}, {"step": "H2* → H2(g)", "times": "9/2", "rev-vdW-DF2": [0.35, 0.35, 11.5, 12.1, 12.4], "r²SCAN+rVV10": [0.48, 0.48, 10.1, 10.9, 11.4], "optB88-vdW": [0.26, 0.26, 12.5, 12.8, 13.1], "RPBE": [0.13, 0.13, 13.0, 13.1, 13.1], "log10_prefactor": 15.1}]}]}, "competing_reactions": {"fastest_steps_of_each_reactant_and_ligand": {"RuCl4*": [{"step": "RuCl4* → RuCl3* + Cl*", "values": "as above"}, {"step": "RuCl4* + Si* → RuCl3* + SiCl*", "rev-vdW-DF2": [-0.69, 0.48, 7.5, 8.3, 9.0], "r²SCAN+rVV10": [-0.79, 0.46, 7.7, 8.5, 9.1], "optB88-vdW": [-0.7, 0.45, 7.8, 8.7, 9.2], "RPBE": [-1.29, 0.43, 8.0, 8.8, 9.4], "bonds_at_the_saddle": "Ru–Cl 2.41 Å, Cl–Si 2.29 Å", "log10_prefactor": 12.6}, {"step": "RuCl4* + SiH3* → RuCl3* + SiH3Cl*", "note": "Its top is the highest of several saddles.", "rev-vdW-DF2": [-0.32, 0.59, 6.7, 7.8, 8.6], "r²SCAN+rVV10": [-0.36, 0.5, 7.8, 8.6, 9.3], "optB88-vdW": [-0.28, 0.61, 6.6, 7.7, 8.4], "RPBE": [-0.77, 0.4, 8.8, 9.5, 10.0], "bonds_at_the_saddle": "Ru–Cl 3.33 Å, Cl–Si 2.11 Å", "log10_prefactor": 13.0}, {"step": "RuCl4* → RuCl4(g)", "rev-vdW-DF2": [4.35, 4.35, -27.2, -19.4, -13.9], "r²SCAN+rVV10": [4.6, 4.6, -29.9, -21.6, -15.8], "optB88-vdW": [4.27, 4.27, -26.4, -18.6, -13.2], "RPBE": [2.34, 2.34, -5.8, -1.7, 1.2], "log10_prefactor": 18.9}], "SiH3CH3*": [{"step": "SiH3CH3* → SiH2CH3* + H*, with no saddle by assumption", "values": "as above"}, {"step": "SiH3CH3* → SiH2CH3* + H*", "rev-vdW-DF2": [0.02, 0.36, 10.0, 10.6, 11.1], "r²SCAN+rVV10": [0.06, 0.45, 9.1, 9.9, 10.4], "optB88-vdW": [-0.01, 0.36, 10.0, 10.6, 11.1], "RPBE": [0.04, 0.4, 9.5, 10.2, 10.7], "bonds_at_the_saddle": "Si–H 3.26 Å", "log10_prefactor": 13.8}, {"step": "SiH3CH3* → SiH3CH3(g)", "rev-vdW-DF2": [1.65, 1.65, -0.8, 2.2, 4.2], "r²SCAN+rVV10": [1.86, 1.86, -3.0, 0.4, 2.7], "optB88-vdW": [1.47, 1.47, 1.2, 3.8, 5.6], "RPBE": [0.89, 0.89, 7.3, 8.9, 10.0], "log10_prefactor": 16.7}]}, "the_precursor_alone": {"about": "One dose and purge of the precursor on the clean face at 400 °C, in rev-vdW-DF2's simulation.", "gases_given_off_less_taken_up_per_nm2": {"Cl2(g)": 44, "RuCl4(g)": -32, "SiCl4(g)": 7.5, "RuCl3(g)": 0.031}, "left_on_each_nm2": {"Cl*": 8.2}, "doubt": "For its gases to leave at 400 °C, the model's crowding has to weaken their binding: Cl2's by at least 1.1 eV. On a real face they may stay, or react in another way.", "one_of_its_routes": "RuCl4(g) → Ru(s) + 2 Cl2(g)", "steps": [{"step": "RuCl4(g) → RuCl4*", "values": "as above"}, {"step": "RuCl4* → RuCl3* + Cl*", "values": "as above"}, {"step": "RuCl3* → RuCl2* + Cl*", "values": "as above"}, {"step": "RuCl2* → RuCl* + Cl*", "values": "as above"}, {"step": "RuCl* → Ru* + Cl*", "values": "as above"}, {"step": "2 Cl* → Cl2(g)", "times": "2", "note": "No minimum was found for Cl2*, whose pieces stand for it.", "rev-vdW-DF2": [3.25, 3.25, -19.3, -13.4, -9.3], "r²SCAN+rVV10": [3.52, 3.52, -22.2, -15.8, -11.3], "optB88-vdW": [3.24, 3.24, -19.2, -13.3, -9.2], "RPBE": [2.45, 2.45, -10.7, -6.3, -3.2], "log10_prefactor": 15.2}, {"step": "Ru* → Ru(s)", "values": "as above"}]}, "by_thermodynamics": {"about": "Each reactant's most favourable overall reaction by itself or with the film, whatever its rate, among the calculated solids and this network's gases, by rev-vdW-DF2's free energy at 300 °C.", "RuCl4": {"reaction": "RuSi(s) + RuCl4(g) → 2 Ru(s) + SiCl4(g)", "electronic energy, and free energy at 200, 300 and 400 °C with each gas at 1 bar, in eV": {"rev-vdW-DF2": [-3.69, -3.5, -3.47, -3.43], "r²SCAN+rVV10": [-3.68, -3.49, -3.46, -3.42], "optB88-vdW": [-3.74, -3.56, -3.53, -3.49], "RPBE": [-3.27, -3.08, -3.05, -3.01]}, "agreement": "The functionals agree on the sign at 300 °C, where they differ by up to 0.48 eV, or 14% of its mean size."}, "SiH3CH3": {"reaction": "2 RuSi(s) + SiH3CH3(g) → Ru2Si3(s) + H2(g) + CH4(g)", "electronic energy, and free energy at 200, 300 and 400 °C with each gas at 1 bar, in eV": {"rev-vdW-DF2": [-1.07, -1.46, -1.54, -1.63], "r²SCAN+rVV10": [-1.32, -1.41, -1.49], "optB88-vdW": [-1.06, -1.45, -1.53, -1.62], "RPBE": [-0.89, -1.28, -1.36, -1.45]}}}, "decomposition_in_the_gas": {"method": "Single points in Gaussian bases in our DFT code, on PBE0-D3(BJ) structures, for the single steps that a search with the learned potential OrbMol-v2 found likeliest. Saddles have transition-state theory's rates, and bonds that break without one a ceiling, from rejoining at every collision. The rates are for 10 Pa of the vapour in 100 Pa of N2, and are forward ones alone, so less is lost where the products rejoin. Surfaces, chains and routes of several steps aren't counted, and can be far faster. Against 5 measured rates of silanes' and aluminium alkyls' eliminations at high pressure, the rates were off by a mean factor of 18.1 in ωB97M-V, 19.8 in PBE0-D3(BJ) and 86.0 in r²SCAN-D4. As free-energy barriers, in ωB97M-V, 8 differences between them of over 0.2 eV (0.68 on average) were 29% off, and 100% had the right sign. So ωB97M-V missed our pass mark (tenfold, with differences under 50% off and 85% right in sign). No transition metal's rate was checked, nor the slowing at low pressure. These rates aren't in the simulation.", "RuCl4": {"fastest_at_400_°C": "RuCl4 → RuCl3 + Cl", "doubts": ["Some of these results are doubtful; see the notes after them."], "log10 of a ceiling on the calculated channels' forward rate per second at 200, 300 and 400 °C": {"ωB97M-V": [-10.2, -6.2, -3.5], "PBE0-D3(BJ)": [-10.6, -6.5, -3.8], "r²SCAN-D4": [-12.3, -7.9, -4.9], "ωB97M(2)": [-12.5, -8.1, -5.0], "CCSD(T)": [-9.8, -5.9, -3.2]}, "notes_on_the_results": {"doubts": ["The fastest channel, RuCl4 → RuCl3 + Cl, needs a change of spin, so its real rate may be lower by many powers of ten."]}}, "SiH3CH3": {"fastest_at_400_°C": "SiH3CH3 → SiHCH3 + H2", "doubts": ["This molecule is one of the check's. At 915 °C and high pressure, ωB97M-V's rate for single molecules is 1.8 times too slow."], "log10 of the calculated channels' forward rate per second at 200, 300 and 400 °C": {"ωB97M-V": [-14.1, -9.2, -5.7], "PBE0-D3(BJ)": [-12.9, -8.2, -4.9], "r²SCAN-D4": [-12.6, -7.9, -4.7], "ωB97M(2)": [-15.1, -10.0, -6.4], "CCSD(T)": [-14.6, -9.5, -6.0]}}}}, "simulated_growth": {"about": "Simulated every 25 °C. Growth is the metal's atoms a nm² in the last cycle, and counts from 0.15. It's unlimited, as in chemical vapour deposition, if it's over 30 or if a dose of the precursor by itself still deposits over a quarter as much after 200 to 1,900 s of it, on the shared steps, which lack any traps or routes that this cycle's add. That deposit may then still be changing, by tenfold or more. What one reactant deposits otherwise is named at about that share, and etching is a net loss of the metal. Such rates assume an endless supply of gas. Self-limited growth needn't be saturated, since the cycle may clear the residues that stop a reactant by itself. A window is where growth is self-limited, the metal's share of the deposit is within 9 at.% of the film's, the precursor doesn't go on depositing with its residues, and no foreign solid is named. One is named only if it's favoured at the end of every dose (in unlimited growth, of the precursor's), among the elements and the incomplete set of compounds, nearly all binary, that were calculated. The face also has to hold over one atom a nm² of each of its foreign elements, even if only in whole ligands, so a solid may be favoured within a window too. Of several, the one that gains most for each of its atoms is named, though another may be more stable. All four functionals put every checked deposition from a halide, a carbonyl or RuO4 too far uphill, by about half of its enthalpy's mean size, so a lack of growth, or etching, may be false even where they agree.", "doubt": "Any metal from the precursor by itself grows at this compound face's rates, though it would soon cover the face, so such growth may be false. RuCl3 (which is assumed to be as volatile as RuI3) leaves as fast as its vapour pressure in the model allows at 400 to 600 °C in rev-vdW-DF2; 375 to 600 °C in r²SCAN+rVV10; 425 to 650 °C in optB88-vdW. That rate is an upper bound, and the pressure can be several powers of ten off, so any etching, onset or end of growth there is unsure. Each functional takes free RuCl4 at its own lowest spin, with 0 unpaired electrons in rev-vdW-DF2, but 4 in r²SCAN+rVV10. On the face they all began from rev-vdW-DF2's spin, so one that favours another may bind it too weakly, by up to several tenths of an eV. In rev-vdW-DF2 at 250 to 400 °C a dose converts or removes nearly all of the main solid in the one layer within reach, so with a deeper reach it might go on.", "rev-vdW-DF2": {"outcomes": {"50 to 175 °C": "self-limited growth, off the film's composition, with solid C favoured", "200 °C": "self-limited growth, with solid C favoured", "225 °C": "self-limited growth, off the film's composition, with solid C favoured", "250 to 350 °C": "self-limited growth, off the film's composition, with solid C favoured; a dose converts or removes nearly all of the main solid within reach, so the amounts may depend on that assumed depth", "375 to 400 °C": "unlimited growth, off the film's composition, with solid C favoured; a dose converts or removes nearly all of the main solid within reach, so the amounts may depend on that assumed depth", "425 to 650 °C": "unlimited growth, off the film's composition, with solid C favoured"}, "°C": [100, 150, 200, 250, 300, 350, 400], "Ru in a cycle": [4.9, 5.1, 5.2, 8.1, 8.9, 20, 38], "Si in a cycle": [0.009, 0.26, 5.5, 12, 13, 29, 56], "Ru from the precursor alone": [0, 0, 0.015, 0.05, 0.98, 4.9, 25]}, "r²SCAN+rVV10": {"outcomes": {"50 to 225 °C": "self-limited growth, off the film's composition, with solid C favoured", "250 °C": "self-limited growth, with solid C favoured", "275 to 350 °C": "self-limited growth, off the film's composition, with solid C favoured; a dose converts or removes nearly all of the main solid within reach, so the amounts may depend on that assumed depth", "375 to 450 °C": "unlimited growth, off the film's composition, with solid C favoured; a dose converts or removes nearly all of the main solid within reach, so the amounts may depend on that assumed depth", "475 to 650 °C": "unlimited growth, off the film's composition, with solid C favoured"}, "°C": [100, 150, 200, 250, 300, 350, 400], "Ru in a cycle": [4.8, 4.9, 5.0, 5.3, 8.3, 9.8, 21], "Si in a cycle": [0, 0.075, 0.74, 4.5, 12, 15, 32], "Ru from the precursor alone": [0, 0, 0, 0.03, 0.4, 2.0, 6.1]}, "optB88-vdW": {"outcomes": {"50 to 225 °C": "self-limited growth, off the film's composition, with solid C favoured", "250 to 350 °C": "self-limited growth, off the film's composition, with solid C favoured; a dose converts or removes nearly all of the main solid within reach, so the amounts may depend on that assumed depth", "375 to 425 °C": "unlimited growth, off the film's composition, with solid C favoured; a dose converts or removes nearly all of the main solid within reach, so the amounts may depend on that assumed depth", "450 to 650 °C": "unlimited growth, off the film's composition, with solid C favoured"}, "°C": [100, 150, 200, 250, 300, 350, 400], "Ru in a cycle": [5.4, 5.4, 4.6, 8.6, 12, 22, 34], "Si in a cycle": [0.0074, 0.35, 6.9, 13, 18, 34, 51], "Ru from the precursor alone": [0, 0.014, 0.0058, 0.068, 1.1, 3.7, 17]}, "RPBE": {"outcomes": {"50 to 75 °C": "no growth of RuSi, with solid C favoured", "100 to 275 °C": "self-limited growth, off the film's composition, with solid C favoured", "300 to 350 °C": "self-limited growth, off the film's composition, with solid C favoured; a dose converts or removes nearly all of the main solid within reach, so the amounts may depend on that assumed depth", "375 to 425 °C": "self-limited growth, off the film's composition; a dose converts or removes nearly all of the main solid within reach, so the amounts may depend on that assumed depth", "450 to 500 °C": "unlimited growth, off the film's composition; a dose converts or removes nearly all of the main solid within reach, so the amounts may depend on that assumed depth", "525 to 650 °C": "unlimited growth, off the film's composition"}, "°C": [100, 150, 200, 250, 300, 350, 400], "Ru in a cycle": [1.1, 3.0, 1.9, 2.5, 3.1, 6.0, 7.4], "Si in a cycle": [0, 0, 0.06, 0.59, 4.7, 9.0, 11], "Ru from the precursor alone": [0, 0, 0, 0, 0, 0.012, 0.37], "at_75_°C_where_the_cycles_give_no_growth": {"left_on_each_nm2": {"SiCH3*": 4.1, "RuCl2*": 3.1, "SiClCH3*": 1.3, "RuCl*": 0.17}, "most_limiting_step": "RuCl* → Ru* + Cl*, in the dose and purge of SiH3CH3. Its barrier on the bare face is 0.96 eV. Made ten times faster both ways, it raises the growth a few cycles later from 0.098 to 0.69, the most of 20 tried that pile up no residue. Over the last 20 of 200 more cycles the mean growth is 0.68 with that haste, and 0.097 without. It makes a bare adatom, which real growth may not need."}}, "rev-vdW-DF2, if every adsorbate crowds every other": {"50 to 75 °C": "no growth of RuSi", "100 to 250 °C": "self-limited growth, off the film's composition", "275 °C": "self-limited growth, off the film's composition, with solid C favoured", "300 °C": "unlimited growth, with solid C favoured; a dose converts or removes nearly all of the main solid within reach, so the amounts may depend on that assumed depth", "325 to 375 °C": "unlimited growth, off the film's composition, with solid C favoured; a dose converts or removes nearly all of the main solid within reach, so the amounts may depend on that assumed depth", "400 to 425 °C": "unlimited growth, off the film's composition; a dose converts or removes nearly all of the main solid within reach, so the amounts may depend on that assumed depth", "450 to 650 °C": "unlimited growth, off the film's composition"}, "rev-vdW-DF2, if a metal atom can join or leave the film with one halogen, as at a kink": {"50 to 175 °C": "self-limited growth, off the film's composition, with solid C favoured", "200 °C": "self-limited growth, with solid C favoured", "225 °C": "self-limited growth, off the film's composition, with solid C favoured; a dose converts or removes nearly all of the main solid within reach, so the amounts may depend on that assumed depth", "250 to 300 °C": "unlimited growth, off the film's composition, with solid C favoured; a dose converts or removes nearly all of the main solid within reach, so the amounts may depend on that assumed depth", "325 to 650 °C": "unlimited growth, off the film's composition, with solid C favoured"}}, "one_simulated_cycle": {"about": "Cycle 31 of rev-vdW-DF2's simulation at 200 °C, on each nm². Only the largest amounts are given.", "doses": [{"dose": "RuCl4", "gases_given_off_less_taken_up": {"RuCl4(g)": -4.9, "SiCl3CH3(g)": 3.2, "HCl(g)": 0.55, "C2H2(g)": 0.5, "[RuCl4]2(g)": -0.19, "H2(g)": 0.058}, "left_after_its_purge": {"SiCl2CH3*": 3.2, "CH2C*": 2.2, "CHC*": 1.4, "RuCl3*": 1.4}, "change_in_solids": {"RuSi(s)": -2.6, "Ru(s)": 2.2, "Ru4Si3(s)": 1.2, "Ru2Si3(s)": -0.35, "Ru5Si3(s)": 0.041}}, {"dose": "SiH3CH3", "gases_given_off_less_taken_up": {"H2(g)": 24, "SiH3CH3(g)": -12, "SiCl3CH3(g)": 3.4, "C2H2(g)": 2.4, "SiCl2(g)": 0.24, "CH4(g)": 0.009, "SiHCl3(g)": 0.007}, "left_after_its_purge": {"SiCH3*": 6.4, "CH2C*": 3.3, "CHC*": 0.81}, "change_in_solids": {"RuSi(s)": 7.4, "Ru(s)": -2.2, "Ru4Si3(s)": -1.2, "Ru2Si3(s)": 0.59, "Ru5Si3(s)": -0.041}}]}, "simulated_window_up_to_400_°C": {"rev-vdW-DF2": "none", "r²SCAN+rVV10": "none", "optB88-vdW": "none", "RPBE": "none", "agreement": "No functional has one.", "rev-vdW-DF2, if every adsorbate crowds every other": "none", "rev-vdW-DF2, if a metal atom can join or leave the film with one halogen, as at a kink": "none", "self-limited growth, without the window's other conditions": {"rev-vdW-DF2": "50 to 350 °C", "r²SCAN+rVV10": "50 to 350 °C", "optB88-vdW": "50 to 350 °C", "RPBE": "100 to 400 °C"}}}